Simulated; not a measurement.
{"formula": "Mg(BF4)3", "space_group": "P6_3/m", "property": "relaxed structure and formation energy", "method": {"name": "r²SCAN+rVV10", "program": "dft", "known_error": "On crystals of molecules or chains in our tests, it missed measured formation enthalpies by 0.07 eV per atom and volumes by 3% on average; but in 131 F-rich crystals, r²SCAN+rVV10, mostly without a U, made every volume smaller than the measured one, by 6% on average. Its competing phases and elements may have used one too. Put on one zero, their energies agreed within 0.13 meV per atom in nine of ten, but about one magnetic run in fifty ended in another state."}, "notes": ["The hull is built from a list of measured and predicted phases of these elements, in the same method. Most of those were relaxed by a learned potential and then loosely by DFT, which in a few left the potential's cell as it was.", "The states at the Fermi level are averaged over about 0.1 eV.", "A label such as F1 counts that element's sites, in the structure's order.", "The formation energy is relative to hcp Mg, α-rhombohedral B and F₂ molecules.", "Our list of phases has no other structure of this formula, so none was compared.", "r²SCAN+rVV10 can give a metal moments that are too large, or that the real one lacks, and can choose the wrong order."], "caution": "Some of these results are doubtful; see the notes after them.", "values": {"formation_energy_eV_per_atom": -2.971, "energy_above_hull_meV_per_atom": 69, "cohesive_energy_eV_per_atom": 4.93, "band_gap_eV": 0.0, "states_at_fermi_level_per_eV_per_atom": 0.3, "unenhanced_sommerfeld_coefficient_mJ_per_K2_per_mol_of_atoms": 0.71, "density_g_per_cm3": 2.6, "volume_Å3_per_atom": 11.36, "magnetic_order": "ferromagnetic", "kind_of_order_is_decided_in_this_method": false, "net_moment_μB_per_formula_unit": 1.0, "dimensions_of_bonding": 1, "is_polar": false, "nearest_neighbours_Å": {"B–F": 1.38, "Mg–F": 2.02}, "neighbours": {"Mg": "6 F at 2.02 Å [MgF₆ trigonal prism]", "B": "4 F (1 at 1.38, 1 at 1.39 and 2 at 1.42 Å)", "F1": "1 B at 1.39 Å", "F2": "1 B at 1.38 Å", "F3": "1 B at 1.42 Å and 1 Mg at 2.02 Å"}, "lowest_mixture_of_other_formulas": [{"formula": "Mg(BF4)2", "space_group": "P-3m1", "share_of_atoms": 0.688, "formation_energy_eV_per_atom": -3.317, "structure_is_by_analogy": true}, {"formula": "BF3", "space_group": "P2_1/c", "share_of_atoms": 0.25, "formation_energy_eV_per_atom": -3.015, "structure_is_from": "the Materials Project"}, {"formula": "F2", "space_group": "Cmce", "share_of_atoms": 0.062, "formation_energy_eV_per_atom": -0.092, "structure_is_from": "the Materials Project"}], "energy_above_that_mixture_meV_per_atom": 69}, "structure": {"cell": {"a": 9.243, "c": 4.912}, "sites": [["Mg", "2c", "1/3", "2/3", 0.25], ["B", "6h", 0.4053, 0.1205, 0.25], ["F", "6h", 0.0492, 0.3406, 0.25], ["F", "6h", 0.3281, 0.2154, 0.25], ["F", "12i", 0.1594, 0.6506, 0.5171]], "relaxed_in": "r²SCAN+rVV10", "before_relaxation": {"source": "a calculated one from the Alexandria database", "space_group": "P6_3/m", "cell": {"a": 10.301, "c": 4.933}, "sites": [["Mg", "2c", "1/3", "2/3", 0.25], ["B", "6h", 0.4169, 0.123, 0.25], ["F", "6h", 0.0328, 0.3833, 0.25], ["F", "6h", 0.3072, 0.1633, 0.25], ["F", "12i", 0.1828, 0.6713, 0.5155]]}}, "notes_on_the_results": {"notes": ["DFT reaches this structure both by itself and after a learned potential has taken the relaxation's first steps. No distortion of lower symmetry was looked for, except any that an order of spins or orbitals brings, so the crystal may be unstable against one.", "The crystal's relaxation moved far from the starting structure.", "Through its 6 F, Mg shares corners with 6 B. Through its 4 F, B shares corners with 2 Mg.", "The strongest bonds, judged by their lengths, form chains, and the shortest contact between those is F–F at 2.54 Å.", "The magnetic order is undecided, since the lowest states are too close to rank with confidence.", "Its Fermi level lies about 0.3 eV below a gap of about 9.2 eV, with 2 holes between them for every 32 atoms. The crystal's carriers and moments are those of holes in its anions' p bands. A functional without exact exchange spreads such holes too far, and so can a hybrid on the same symmetric structure. A real crystal would probably trap them, on single anions or in bonds between two, and not be a magnetic metal."]}, "run_times": {"relaxation_and_ground_state": ["The learned potential PET-MAD, first guess at the structure, which DFT may not use (32 atoms): 17 s on 4 vCPUs (AMD EPYC).", "r²SCAN+rVV10 single point, 12 runs: from 7 s (32 atoms, 112 k-points, light settings) to 37 s (32 atoms, 112 k-points, spin-polarised, light settings) on 16 vCPUs, summing to 2.9 min.", "r²SCAN+rVV10 relaxation, 9 runs (32 atoms): from 10 s (54 k-points, spin-polarised, 2 steps) to 1.8 min (270 k-points, spin-polarised, 8 steps) on 16 vCPUs (AMD EPYC), summing to 5.8 min.", "r²SCAN+rVV10 single point with band energies, 2 runs (32 atoms, 270 k-points, spin-polarised): 24 s (bands at 24 k-points) and 34 s (bands at 100 k-points) on 16 vCPUs (AMD EPYC).", "Together these used 2.6 vCPU-hours."]}}